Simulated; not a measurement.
{"formula": "BaSrCu2", "space_group": "P-6m2", "property": "relaxed structure and formation energy", "method": {"name": "r²SCAN+rVV10", "program": "dft", "known_error": "On layered crystals in our tests, it missed measured formation enthalpies by 0.08 eV per atom and volumes by 1.9% on average. Its competing phases and elements may have used any of our builds. Put on one zero, their energies agreed within 0.13 meV per atom in nine of ten, but about one magnetic run in fifty ended in another state."}, "notes": ["A learned potential took the relaxation's first steps, and DFT finished it. No distortion of lower symmetry was looked for, except any that an order of spins or orbitals brings, so the crystal may be unstable against one.", "The hull is built from a list of measured and predicted phases of these elements, in the same method. Most of those were relaxed by a learned potential and then loosely by DFT, which in a few left the potential's cell as it was.", "In our tests the cohesive energies of 22 transition metals missed by 0.4 eV per atom on average, and a compound carries its elements' errors in proportion.", "The states at the Fermi level are averaged over about 0.1 eV.", "A label such as Cu1 counts that element's sites, in the structure's order.", "The formation energy is relative to bcc Ba, fcc Sr (ferromagnetic in r²SCAN+rVV10, unlike the real metal; the moments lower that metal by about 8 meV per Sr atom) and fcc Cu."], "values": {"formation_energy_eV_per_atom": -0.031, "energy_above_hull_meV_per_atom": 5, "cohesive_energy_eV_per_atom": 3.14, "band_gap_eV": 0.0, "states_at_fermi_level_per_eV_per_atom": 0.56, "unenhanced_sommerfeld_coefficient_mJ_per_K2_per_mol_of_atoms": 1.31, "density_g_per_cm3": 4.48, "volume_Å3_per_atom": 32.62, "magnetic_order": "none", "dimensions_of_bonding": 2, "is_polar": false, "nearest_neighbours_Å": {"Cu–Cu": 2.5, "Sr–Cu": 3.18, "Ba–Cu": 3.28}, "neighbours": {"Ba": "6 Cu at 3.28 Å", "Sr": "6 Cu at 3.18 Å", "Cu1": "3 Cu at 2.50 Å and 6 Sr at 3.18 Å", "Cu2": "3 Cu at 2.50 Å and 6 Ba at 3.28 Å", "Cu3": "3 Cu at 2.50 Å and 6 Sr at 3.18 Å", "Cu4": "3 Cu at 2.50 Å and 6 Ba at 3.28 Å"}, "shortest_distances_of_other_pairs_Å": {"Sr–Sr": 3.93}, "lowest_mixture_of_other_formulas": [{"formula": "SrCu5", "space_group": "P6/mmm", "share_of_atoms": 0.433, "formation_energy_eV_per_atom": -0.036, "structure_is_from": "the Materials Project"}, {"formula": "Ba13Sr2", "space_group": "P-1", "share_of_atoms": 0.288, "formation_energy_eV_per_atom": -0.021, "structure_is_from": "Alexandria"}, {"formula": "SrCu", "space_group": "P6_3/mmc", "share_of_atoms": 0.279, "formation_energy_eV_per_atom": -0.051, "structure_is_from": "the Materials Project"}], "energy_above_that_mixture_meV_per_atom": 5}, "structure": {"cell": {"a": 4.333, "c": 16.05}, "sites": [["Ba", "2g", 0, 0, 0.3682], ["Sr", "2h", "1/3", "2/3", 0.1223], ["Cu", "1a", 0, 0, 0], ["Cu", "1d", "1/3", "2/3", 0.5], ["Cu", "1e", "2/3", "1/3", 0], ["Cu", "1f", "2/3", "1/3", 0.5]], "relaxed_in": "r²SCAN+rVV10", "before_relaxation": {"source": "a calculated one from the Open Quantum Materials Database", "space_group": "P-6m2", "cell": {"a": 4.328, "c": 15.767}, "sites": [["Ba", "2g", 0, 0, 0.3644], ["Sr", "2h", "1/3", "2/3", 0.1237], ["Cu", "1a", 0, 0, 0], ["Cu", "1d", "1/3", "2/3", 0.5], ["Cu", "1e", "2/3", "1/3", 0], ["Cu", "1f", "2/3", "1/3", 0.5]]}}, "notes_on_the_results": {"notes": ["The strongest bonds, judged by their lengths, form layers, and the shortest contact between those is Ba–Sr at 4.67 Å.", "Another structure of this formula, one from OQMD in space group P6_3mc, lies 1 meV per atom above the crystal, which counts as a tie, and has nearly the same volume.", "No lower state came from starting with parallel spins. The relaxation ended with a net 0.15 μB in its cell of 8 atoms, which counts as only a trace, so the final run had no spin."]}, "run_times": {"relaxation_and_ground_state": ["The learned potential PET-MAD, first guess at the structure, which DFT may not use (8 atoms): 13 s on 4 vCPUs (AMD EPYC).", "r²SCAN+rVV10 single point, 4 runs (8 atoms): from 13 s (192 k-points, light settings) to 80 s (192 k-points, spin-polarised, light settings) on 4 vCPUs (AMD EPYC), summing to 2.5 min.", "r²SCAN+rVV10 relaxation, 3 runs (8 atoms): from 26 s (576 k-points, 5 steps) to 98 s (243 k-points, spin-polarised, 8 steps) on 16 vCPUs (AMD EPYC), summing to 3.6 min.", "r²SCAN+rVV10 single point with band energies (8 atoms, 243 k-points, bands at 90 k-points): 14 s on 16 vCPUs (AMD EPYC).", "Together these used 72 vCPU-minutes."]}}